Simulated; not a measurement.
{"property": "energy of a planar fault", "host": "ZnTe", "host_structure": "zinc-blende", "fault": "intrinsic stacking fault on (1 1 1)", "condition": "2×10²⁰ free holes per cm³", "series": ["The intrinsic stacking fault on (1 1 1) in zinc-blende ZnTe, by free carriers"], "definition": "The energy is the excess over the perfect crystal, for each unit of the fault's area. The carriers have a uniform background of opposite charge in place of dopants, in the neutral crystal's lattice. The smearing weakens their binding, and a deep level can draw only on the carriers of this short cell.", "method": "r²SCAN, with plane waves and PAW, in a periodic cell of 28 atoms with no vacuum, and one fault in its 49 Å. The stacking defines the structure, so none was searched for. The atoms and the cell relaxed along the normal, keeping the threefold symmetry. The plane waves faded out smoothly about a cutoff of 360 eV, with Gaussian smearing of 0.1 eV, and energies are taken to zero width. It was relaxed on 12×12×1 k-points, and its energy is on 23×23×2. The DFT code's search for lower electronic states ran on each final structure, and included magnetic ones. HSE06, PBEsol and LDA repeated it as single points on r²SCAN's structures, at 300, 300 and 300 eV. The structures were scaled by 0.992 for PBEsol and 0.981 for LDA, which brings the pure host to that functional's own volume. HSE06 took the coarser mesh, and its energies add r²SCAN's change from that to the finer one. There is no spin–orbit coupling, and no vibration or temperature. Neighbours are listed out to 3.23 Å, or to 1.22 times the nearest one's distance if that is more.", "known_errors": "Against measured intrinsic, I2 and single Shockley faults in 20 semiconductors, the median error was 10% (6 mJ/m²) in r²SCAN, 11% in HSE06, 18% in PBEsol and 29% in LDA. r²SCAN missed by a factor of 1.7 to 4.6 in ZnO, where it was low, and in GaN, InN, BeO, ZnS and ZnSe, where it was high. Other stackings' energies weren't checked. Cells half as long again moved 14 faults' energies by 1.2 mJ/m² (0.5%) on average, and at most by 9 (2.5%). The effect of strain or of carriers hasn't been checked against measurements.", "fault_energy_mJ_per_m2": {"r2SCAN": 22.6, "HSE06": 17.0, "PBEsol": 21.8, "LDA": 24.2}, "agreement": "The methods agree on the sign. They span 7.2, or 34% of their mean size.", "at_the_fault_r2SCAN": {"energy_for_each_cell_of_the_plane_meV": 22.8, "area_of_that_cell_ang2": 16.19, "on_the_coarser_mesh_mJ_per_m2": 22.2, "expansion_along_the_normal_ang": 0.042, "layers_by_cubic_or_hexagonal_stacking": "cccccchhcccccc", "nearest_inequivalent_atoms": [{"element": "Te", "height_ang": -3.99, "stacking": "cubic", "neighbours_ang": "4 Zn at 2.649", "bader_charge_e": -0.6}, {"element": "Zn", "height_ang": -3.1, "stacking": "hexagonal", "neighbours_ang": "3 Te at 2.650, 1 Te at 2.656", "bader_charge_e": 0.61}, {"element": "Te", "height_ang": -0.45, "stacking": "hexagonal", "neighbours_ang": "4 Zn at 2.653", "bader_charge_e": -0.6}, {"element": "Zn", "height_ang": 0.45, "stacking": "hexagonal", "neighbours_ang": "4 Te at 2.652", "bader_charge_e": 0.61}, {"element": "Te", "height_ang": 3.1, "stacking": "hexagonal", "neighbours_ang": "4 Zn at 2.651", "bader_charge_e": -0.6}, {"element": "Zn", "height_ang": 3.99, "stacking": "cubic", "neighbours_ang": "1 Te at 2.644, 3 Te at 2.650", "bader_charge_e": 0.61}]}, "perfect_crystal_r2SCAN": {"space_group": "F-43m (216)", "unstrained_cell_to_which_the_indices_refer": {"a_ang": 6.114, "b_ang": 6.114, "c_ang": 6.114, "alpha": 90.0, "beta": 90.0, "gamma": 90.0}, "bulk_modulus_at_fixed_shape_and_sites_GPa": 50, "unstrained_gap_eV": 1.8, "atoms": [{"element": "Te", "neighbours_ang": "4 Zn at 2.648", "bader_charge_e": -0.6}, {"element": "Zn", "neighbours_ang": "4 Te at 2.648", "bader_charge_e": 0.61}]}, "structure_r2SCAN": {"space_group": "P3m1 (156)", "cell_ang": [[4.323, 0.0, 0.0], [2.162, 3.744, 0.0], [0.0, 0.0, 49.463]], "atoms_ang": ["Zn 0.000 0.000 -0.021", "Te 0.000 0.000 2.626", "Zn 4.323 2.496 3.510", "Te 4.323 2.496 6.157", "Zn 2.162 1.248 7.040", "Te 2.162 1.248 9.687", "Zn 0.000 0.000 10.571", "Te 0.000 0.000 13.218", "Zn 4.323 2.496 14.101", "Te 4.323 2.496 16.749", "Zn 2.162 1.248 17.632", "Te 2.162 1.248 20.279", "Zn 0.000 0.000 21.168", "Te 0.000 0.000 23.824", "Zn 2.162 1.248 24.719", "Te 2.162 1.248 27.372", "Zn 0.000 0.000 28.262", "Te 0.000 0.000 30.906", "Zn 4.323 2.496 31.790", "Te 4.323 2.496 34.437", "Zn 2.162 1.248 35.320", "Te 2.162 1.248 37.967", "Zn 0.000 0.000 38.851", "Te 0.000 0.000 41.498", "Zn 4.323 2.496 42.381", "Te 4.323 2.496 45.028", "Zn 2.162 1.248 45.912", "Te 2.162 1.248 48.559"]}, "run_times": ["r²SCAN relaxation of the perfect crystal, in the DFT code (2 atoms): 9 s on 8 vCPUs (AMD EPYC).", "r²SCAN relaxation of a fault, with single points of it and of the perfect crystal, in the DFT code (28 atoms): 604 s on 16 vCPUs (Intel Xeon).", "HSE06 single points on r²SCAN's structures, in the DFT code (28 atoms): 1,637 s on 16 vCPUs (Intel Xeon Platinum 8375C).", "PBEsol search for the perfect crystal's volume, in the DFT code (2 atoms): 5 s on 8 vCPUs (AMD EPYC).", "PBEsol single points on r²SCAN's structures, in the DFT code (28 atoms): 277 s on 16 vCPUs (AMD EPYC).", "LDA search for the perfect crystal's volume, in the DFT code (2 atoms): 3 s on 8 vCPUs (AMD EPYC).", "LDA single points on r²SCAN's structures, in the DFT code (28 atoms): 158 s on 16 vCPUs (AMD EPYC)."]}